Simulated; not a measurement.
{"formula": "CaC2O4", "space_group": "Pmna", "property": "effective masses", "method": {"name": "r²SCAN without spin–orbit coupling or phonons, as the bare bands' conductivity masses, averaged over each edge's carriers at 300 K", "program": "The DFT code and BoltzTraP2 26.3.1"}, "notes": ["A carrier's mass is the harmonic mean over directions.", "The distance to the next band is the least at one k-point, among the states within 0.1 eV of the edge.", "A density-of-states mass gives the effective density of states at 300 K, and can lie under the conductivity mass where a band isn't parabolic.", "Coordinates of k are in the reciprocal axes of the conventional cell.", "The remaining notes are on the crystal's structure and ground state.", "The gap in r²SCAN is typically 20 to 30% too narrow, by our tests."], "caution": "Some of these results are doubtful; see the notes after them.", "structure": {"cell": {"a": 7.375, "b": 6.198, "c": 9.56}, "sites": [["Ca", "4h", 0, 0.0911, 0.1797], ["C", "4e", 0.3943, 0, 0], ["C", "4h", 0, 0.4335, 0.9307], ["O", "4h", 0, 0.2311, 0.9459], ["O", "4h", 0, 0.4667, 0.182], ["O", "8i", 0.1815, 0.0502, 0.3872]], "relaxed_in": "r²SCAN", "starting_structure": "a calculated one from the Materials Project"}, "values": {"electron_mass_mₑ": 4.9, "electron_masses_by_direction_mₑ": {"along a": 3.9, "along c": 5.5, "along b": 6.1}, "electron_density_of_states_mass_mₑ": 7.1, "effective_density_of_conduction_states_at_300_K_per_cm3": 4.8e+20, "conduction_bottom_at": "near k = (0.35, 0.5, 0.01)", "distance_to_the_next_conduction_band_eV": 0.0, "hole_mass_mₑ": 14, "hole_masses_by_direction_mₑ": {"along b": 7.2, "along c": 23, "along a": 36}, "hole_density_of_states_mass_mₑ": 10, "effective_density_of_valence_states_at_300_K_per_cm3": 8.5e+20, "valence_top_at": "Γ", "distance_to_the_next_valence_band_eV": 0.0}, "ground_state": {"method": "r²SCAN", "program": "dft", "energy_above_hull_meV_per_atom": 70, "magnetic_order": "none"}, "notes_on_the_results": {"notes": ["The remaining notes are on the crystal's structure and ground state.", "The crystal's relaxation began in space group P2/m with 28 atoms in the primitive cell, and ended within 0.03 Å of the higher symmetry of space group Pmna.", "Learned potentials relaxed some other structures of this formula and put them higher, and DFT didn't calculate them, so one may still be lower."], "on_the_method": {"known_error": "We have no test on bands as narrow as its electrons' and holes', whose masses depend strongly on the functional, and whose real carriers often hop as small polarons."}}, "run_times": {"this_property": ["r²SCAN single point with band energies, 6 runs (28 atoms, 24 k-points): from 10 s (bands at 43 k-points) to 29 s (bands at 320 k-points) on 16 vCPUs (AMD EPYC), summing to 2.0 min.", "r²SCAN single point with band energies (28 atoms, 24 k-points, bands at 1 k-point): 8 s on 4 vCPUs (AMD EPYC).", "BoltzTraP2, band interpolation and Boltzmann transport (28 atoms, 6 bands, 579 irreducible k-points): 13 s on 4 vCPUs (AMD EPYC).", "Together these used 33 vCPU-minutes."]}}